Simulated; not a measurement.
{"material": "A free film of polar orthorhombic (Pca2₁) ZrO2 with (001) faces, 6 layers of cations thick, in a 1×2 cell, at its crystal's own lattice, with 2 × (OH⁻ added on the polarisation's positive face and H⁺ added on its negative one) in the cell, doped with 1 × (1 Ti for Zr) in the cell", "series": ["A free film of a compound in the phase polar orthorhombic (Pca2₁) with (001) faces, 6 layers of cations thick, in a 1×2 cell, at its crystal's own lattice, with 2 × (OH⁻ added on the polarisation's positive face and H⁺ added on its negative one) in the cell, doped with 1 × (1 Ti for the host's cation) in the cell. What changes is the compound.", "A free film of ZrO2, 6 layers of cations thick, with 4 in each, at its crystal's own lattice, doped with 1 × (1 Ti for Zr) in the cell. What changes is the phase and its face.", "A free film of polar orthorhombic (Pca2₁) ZrO2 with (001) faces, 6 layers of cations thick, in a 1×2 cell, at its crystal's own lattice, with 2 × (OH⁻ added on the polarisation's positive face and H⁺ added on its negative one) in the cell, doped with 1 × (a dopant's neutral group) in the cell. What changes is the dopant."], "method": "Plane-wave PAW DFT in VASP 6.6.1, with static nuclei and a 600 eV cutoff, on a neutral periodic film of Zr23TiO50H4 with 14 Å of vacuum and a dipole correction. It was cut from the crystal's r²SCAN+rVV10 structure (indexed on a cell of 5.273, 5.062 and 5.085 Å at 90.0°, 90.0° and 90.0°), with a face of 5.062 × 10.546 Å at 90.0°. Energies are on a 2×1 k-mesh that is shifted off Γ. Levels are on a 2×1 one with Γ, which can miss a band's edge, and so are HSE06's energies, as differences from r²SCAN+rVV10's. One-shot HSE06 is HSE06's energy and levels on r²SCAN+rVV10's orbitals, without self-consistency. There is no vibrational energy, substrate or electrode. The cell has 24 cation sites, 4 in each layer, so the dopants aren't dilute. At each depth the learned potential PET-MAD, with an electrostatic term of ours, searched their sites and surroundings, from the undoped film's r²SCAN+rVV10 structure. The dopants stay in the named layers of cations, or for an anion beside them, and anything that only balances their charge may lie about a layer further. The middle is only 2 layers under a face's, so it isn't the bulk. It is both central layers, which dopants may share, so the sign of the vacuum's step there can depend on which the search took. The faces' water and hydroxyls start as in the undoped film. Their protons may move, and their O may be replaced or taken, but they weren't otherwise searched again. A vacancy is the undoped film's site that ends empty, so one at an adsorbed water's or hydroxyl's place means that this has filled the vacancy in the lattice. r²SCAN+rVV10 relaxed the lowest few, with every atom free and steps from PET-MAD, and the other functionals' values are single points on the lowest that keeps the phase, or failing that the lowest. For the solution energy the undoped film takes up 1 cation of rutile TiO2 and gives off 1 cation of monoclinic ZrO2. By our own mark, a doped film keeps its phase if the bonds of the half of its cations that lie furthest from the dopants are, as vectors, within 0.16 Å of the undoped film's on average.", "known_errors": ["r²SCAN+rVV10's segregation energies, against 4 estimated from annealed surfaces (Y in ZrO2 and Al2O3, Ca in MgO and Mg in Al2O3): 143% off on average (our mark is 50%), and 3 are too large in size; 4 of 4 have the right sign. This missed our marks. Their trends across dopants, and the solution energies, are unchecked.", "The crystals' ionisation energies in HSE06, one-shot or self-consistent, against 9 from photoemission on oxides and GaN: 7% off on average (our mark is 10%), and 3 are too large in size; the changes between them are 71% off (mark 50%), and 24 of 27 go the right way. This missed our marks.", "A search with twice the effort, from another seed, found a lower form, by over 0.05 eV a cell, in 3 of 35 of the dopants' depths that keep their phase. The largest gain was 1.05 eV a cell, or 70% of their mean solution energy.", "With hydrogen on the faces, the levels depend on which of several nearly tied arrangements is lowest. In 33 of our first 94 watered films with several forms, those within 0.1 eV of each other differed by over 0.5 eV in the vacuum's step, and by up to 1.9 eV, or 30% of an ionisation energy.", "In PBEsol, Quantum ESPRESSO's energies for each area differ from VASP's by 1.1% on average, in 82 of our bare films.", "On average over the 319 of our bare ZrO2 films that had both, one-shot HSE06 differs from self-consistent HSE06 by 0.2% in the energy for each area, +0.05 eV (+0.6%) in the ionisation energy and +0.12 eV (+2.4%) in the gap.", "A dopant's own empty level may be further off. One-shot gaps are wider than self-consistent ones by 10% in TiO2, 32% in CeO2, and within 5% of them in our other compounds that had both.", "A doped film often has several nearly tied forms, and which is lowest can change the vacuum's step by 1 eV, or as much as its whole size."], "thickness_at_the_crystal's_density_nm": 1.53, "the_polarisation's_positive_face": "bottom", "segregation_energy_eV_per_Ti": {"about": "The film's energy with the dopants there, over that with them in its middle.", "in the top layer": {"r²SCAN+rVV10": -0.59, "r²SCAN": -0.594, "PBEsol": -0.579, "LDA": -0.594, "one-shot HSE06": -0.686, "methods_agree_on_the_sign": "yes"}, "in the bottom layer": {"r²SCAN+rVV10": -0.95, "r²SCAN": -0.932, "PBEsol": -0.902, "LDA": -0.965, "one-shot HSE06": -0.972, "methods_agree_on_the_sign": "yes"}}, "about_the_edges": "Against the vacuum beside each face. The film's own edges are its last filled and first empty levels, wherever in the film they lie.", "the_undoped_film's_own_edges_eV": {"r²SCAN+rVV10": {"top": {"ionisation_energy": 5.89, "electron_affinity": 1.75}, "bottom": {"ionisation_energy": 6.8, "electron_affinity": 2.66}, "gap": 4.14}, "one-shot HSE06": {"top": {"ionisation_energy": 6.64, "electron_affinity": 1.3}, "bottom": {"ionisation_energy": 7.55, "electron_affinity": 2.22}, "gap": 5.34}}, "about_the_sites": "Coordinations are Hoppe's effective ones, with their weighted bond lengths, and charges are Bader's.", "with_the_dopants": {"in the top layer": {"search": "PET-MAD relaxed 354 starts, of which 0 left the phase, and r²SCAN+rVV10 relaxed 3. Of PET-MAD's starts, 6 came from the forms that like dopants or hosts take. The others ended +0.18 and +0.18 eV from this one.", "r²SCAN+rVV10_change_in_the_bonds_far_from_them_A": 0.0, "that_change_in_each_layer_from_the_top_A": [0.12, 0.05, 0.01, 0.0, 0.0, 0.0], "solution_energy_eV_per_Ti": {"r²SCAN+rVV10": -0.308, "r²SCAN": -0.319, "PBEsol": -0.33, "LDA": -0.287, "one-shot HSE06": -0.343, "methods_agree_on_the_sign": "yes"}, "change_from_the_undoped_film_in_the_top's_vacuum_over_the_bottom's_eV": {"r²SCAN+rVV10": 0.02, "r²SCAN": 0.02, "PBEsol": 0.02, "LDA": 0.02}, "the_film's_own_edges_eV": {"r²SCAN+rVV10": {"top": {"ionisation_energy": 5.93, "electron_affinity": 2.16}, "bottom": {"ionisation_energy": 6.82, "electron_affinity": 3.05}, "gap": 3.76}, "one-shot HSE06": {"top": {"ionisation_energy": 6.67, "electron_affinity": 1.33}, "bottom": {"ionisation_energy": 7.56, "electron_affinity": 2.22}, "gap": 5.34}}, "r²SCAN+rVV10_sites": [{"what": "Ti", "depth_under_the_top_layer_A": -0.12, "coordination": 4.5, "bond_A": 1.893, "bader_charge_e": 2.27}]}, "in the middle": {"search": "PET-MAD relaxed 182 starts, of which 0 left the phase, and r²SCAN+rVV10 relaxed 3. Of PET-MAD's starts, 8 came from the forms that like dopants or hosts take. The others ended +0.05 and +0.17 eV from this one.", "r²SCAN+rVV10_change_in_the_bonds_far_from_them_A": 0.02, "that_change_in_each_layer_from_the_top_A": [0.03, 0.04, 0.08, 0.04, 0.01, 0.01], "solution_energy_eV_per_Ti": {"r²SCAN+rVV10": 0.282, "r²SCAN": 0.275, "PBEsol": 0.249, "LDA": 0.306, "one-shot HSE06": 0.343, "methods_agree_on_the_sign": "yes"}, "change_from_the_undoped_film_in_the_top's_vacuum_over_the_bottom's_eV": {"r²SCAN+rVV10": -0.04, "r²SCAN": -0.04, "PBEsol": -0.04, "LDA": -0.04}, "the_film's_own_edges_eV": {"r²SCAN+rVV10": {"top": {"ionisation_energy": 5.82, "electron_affinity": 2.29}, "bottom": {"ionisation_energy": 6.78, "electron_affinity": 3.24}, "gap": 3.54}, "one-shot HSE06": {"top": {"ionisation_energy": 6.57, "electron_affinity": 1.37}, "bottom": {"ionisation_energy": 7.52, "electron_affinity": 2.33}, "gap": 5.2}}, "r²SCAN+rVV10_sites": [{"what": "Ti", "depth_under_the_top_layer_A": 5.09, "coordination": 5.0, "bond_A": 1.965, "bader_charge_e": 2.32}]}, "in the bottom layer": {"search": "PET-MAD relaxed 351 starts, of which 0 left the phase, and r²SCAN+rVV10 relaxed 2. Of PET-MAD's starts, 3 came from the forms that like dopants or hosts take. The others ended +0.31 eV from this one.", "r²SCAN+rVV10_change_in_the_bonds_far_from_them_A": 0.0, "that_change_in_each_layer_from_the_top_A": [0.0, 0.0, 0.01, 0.01, 0.04, 0.1], "solution_energy_eV_per_Ti": {"r²SCAN+rVV10": -0.668, "r²SCAN": -0.658, "PBEsol": -0.653, "LDA": -0.658, "one-shot HSE06": -0.629, "methods_agree_on_the_sign": "yes"}, "change_from_the_undoped_film_in_the_top's_vacuum_over_the_bottom's_eV": {"r²SCAN+rVV10": 0.09, "r²SCAN": 0.09, "PBEsol": 0.08, "LDA": 0.08}, "the_film's_own_edges_eV": {"r²SCAN+rVV10": {"top": {"ionisation_energy": 5.91, "electron_affinity": 2.28}, "bottom": {"ionisation_energy": 6.74, "electron_affinity": 3.1}, "gap": 3.64}, "one-shot HSE06": {"top": {"ionisation_energy": 6.66, "electron_affinity": 1.47}, "bottom": {"ionisation_energy": 7.49, "electron_affinity": 2.3}, "gap": 5.19}}, "r²SCAN+rVV10_sites": [{"what": "Ti", "depth_under_the_top_layer_A": 12.3, "coordination": 4.2, "bond_A": 1.868, "bader_charge_e": 2.25}]}}, "r²SCAN+rVV10_structure_with_the_dopants_in_the_bottom_layer": {"cell_A": [[5.062, 0.0, 0.0], [0.0, 10.546, 0.0], [0.0, 0.0, 30.6]], "fractional_positions": {"H": "0.4310 0.6384 0.7710; 0.4685 0.1192 0.7706; 0.6767 0.4595 0.2430; 0.3033 0.1815 0.2290", "O": "0.4482 0.6592 0.7406; 0.9723 0.8987 0.7402; 0.4548 0.1065 0.7395; 0.4992 0.3815 0.7377; 0.0421 0.4185 0.6809; 0.9142 0.6700 0.6809; 0.9442 0.1639 0.6806; 0.4880 0.8682 0.6680; 0.9840 0.9043 0.6574; 0.4511 0.6093 0.6569; 0.4643 0.1158 0.6564; 0.5312 0.3634 0.6550; 0.9251 0.5703 0.5958; 0.0772 0.3150 0.5947; 0.9441 0.0707 0.5905; 0.0713 0.8107 0.5873; 0.5511 0.8844 0.5779; 0.5462 0.3825 0.5744; 0.4684 0.6351 0.5742; 0.4715 0.1332 0.5735; 0.0857 0.4378 0.5140; 0.9298 0.1855 0.5108; 0.0866 0.9362 0.5096; 0.9422 0.6815 0.5086; 0.5477 0.3672 0.4919; 0.4657 0.1160 0.4910; 0.5567 0.8671 0.4908; 0.4740 0.6173 0.4905; 0.0859 0.3130 0.4329; 0.1020 0.8084 0.4294; 0.9283 0.0621 0.4293; 0.9221 0.5594 0.4290; 0.5386 0.3826 0.4096; 0.4625 0.1292 0.4086; 0.4646 0.6316 0.4064; 0.5645 0.8801 0.4048; 0.8945 0.2035 0.3546; 0.1063 0.9425 0.3536; 0.9271 0.6923 0.3521; 0.0794 0.4445 0.3507; 0.4326 0.1260 0.3272; 0.5263 0.3689 0.3271; 0.4694 0.6230 0.3201; 0.5590 0.8698 0.3177; 0.8803 0.0621 0.2856; 0.0755 0.8182 0.2750; 0.0473 0.3139 0.2712; 0.9098 0.5795 0.2704; 0.5282 0.4002 0.2440; 0.4254 0.1221 0.2422", "Zr": "0.1892 0.7818 0.7040; 0.7491 0.0065 0.6989; 0.6848 0.5029 0.6979; 0.2937 0.2649 0.6974; 0.7461 0.7403 0.6200; 0.7386 0.2306 0.6143; 0.2659 0.9809 0.6141; 0.2660 0.4872 0.6139; 0.7358 0.5176 0.5331; 0.2739 0.2644 0.5322; 0.7433 0.0147 0.5315; 0.2765 0.7648 0.5310; 0.2671 0.4861 0.4513; 0.7355 0.2312 0.4498; 0.7515 0.7336 0.4485; 0.2745 0.9818 0.4479; 0.2586 0.2656 0.3705; 0.7173 0.5112 0.3676; 0.3026 0.7700 0.3648; 0.7431 0.0238 0.3639; 0.2352 0.9927 0.2883; 0.2295 0.4732 0.2874; 0.6987 0.2360 0.2846", "Ti": "0.8065 0.7287 0.2975"}}, "run_times": ["a crystal's r²SCAN+rVV10 relaxation in VASP, with steps from PET-MAD, 2 runs (12 atoms): 274 to 1,361 s each on 16 vCPUs (AMD EPYC).", "a search of the faces with the learned potential PET-MAD, 4 runs (36 to 78 atoms): 276 to 700 s each on 16 vCPUs (AMD EPYC, Intel Xeon).", "a film's r²SCAN+rVV10 relaxation in VASP, with steps from PET-MAD, 12 runs (78 atoms): 842 to 2,289 s each on 16 vCPUs (AMD EPYC, Intel Xeon).", "a search of the dopants' sites with the learned potential PET-MAD, 10 runs (78 atoms): 132 to 286 s each on 32 vCPUs (AMD EPYC, Intel Xeon).", "a search of the dopants' sites with the learned potential PET-MAD, 9 runs (78 atoms): 28 to 118 s each on 8 vCPUs (AMD EPYC, Intel Xeon).", "a film's single points in VASP, in r²SCAN+rVV10, r²SCAN, PBEsol and the LDA, with Bader's charges by critic2, 4 runs (78 atoms): 1,914 to 3,666 s each on 16 vCPUs (AMD EPYC).", "a film's one-shot HSE06 single point in VASP, after one in r²SCAN+rVV10, 4 runs (78 atoms): 731 to 962 s each on 32 vCPUs (AMD EPYC).", "a crystal's single points in VASP, in r²SCAN+rVV10, r²SCAN, PBEsol and the LDA, with Bader's charges by critic2, 2 runs (6 to 24 atoms): 170 to 511 s each on 8 vCPUs (AMD EPYC).", "a crystal's one-shot HSE06 single point in VASP, after one in r²SCAN+rVV10 (24 atoms): 177 s on 16 vCPUs (AMD EPYC).", "a crystal's r²SCAN+rVV10 relaxation in VASP, with steps from PET-MAD (6 atoms): 218 s on 8 vCPUs (AMD EPYC).", "a crystal's one-shot HSE06 single point in VASP, after one in r²SCAN+rVV10, 2 runs (6 to 12 atoms): 197 to 206 s each on 8 vCPUs (AMD EPYC).", "a crystal's single points in VASP, in r²SCAN+rVV10, r²SCAN, PBEsol and the LDA, with Bader's charges by critic2 (12 atoms): 179 s on 16 vCPUs (AMD EPYC)."]}